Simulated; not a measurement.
{"title": "Next cycle's ligand exchange, on α-cristobalite SiO₂(101) with 4.9 single silanols per nm²: first YCp₃ binds at O–H and loses Cp as CpH; then H₂O replaces the grafted group's Cp with OH, releasing CpH (twice); and in this step Zr(NMe₂)₄ binds at the grafted group's O–H and loses NMe₂ as HNMe₂", "sort": "next cycle's ligand exchange", "process": "Steps of this sort occur in a precursor's half-cycle of atomic layer deposition. These molecules and this surface are one of many combinations that were calculated for comparison, and need not be a working process.", "equation": "Y–O–H* + Zr(NMe₂)₄ → Y–O–Zr(NMe₂)₃* + HNMe₂", "notation": "A star marks what is bound to the surface. The atoms before a grafted atom count the surface's hydrogens that its ligands have taken, and it may be bonded to more. Cp is cyclopentadienyl and NMe₂ is dimethylamido.", "surface": "α-cristobalite SiO₂(101) with 4.9 single silanols per nm², carrying the product of O–H* + YCp₃ → O–Y(C₅H₅)₂* + CpH, and then of O–Y(C₅H₅)₂* + H₂O → O–Y(C₅H₅)(OH)* + CpH, and then of O–Y(C₅H₅)(OH)* + H₂O → O–Y(OH)₂* + CpH. Its Y atom is bonded to three O and one OH of the face's own", "molecules": ["YCp₃, tris(cyclopentadienyl)yttrium", "H₂O, water", "Zr(NMe₂)₄, tetrakis(dimethylamido)zirconium (TDMAZ)", "HNMe₂, dimethylamine"], "series": [{"series": "on α-cristobalite SiO₂(101) with 4.9 single silanols per nm²: first YCp₃ binds at O–H and loses Cp as CpH; then H₂O replaces the grafted group's Cp with OH, releasing CpH (twice); and in this step M(NMe₂)₄ binds at the grafted group's O–H and loses NMe₂ as HNMe₂", "what_changes": "the central atom M", "here": "Zr"}, {"series": "on α-cristobalite SiO₂(101) with 4.9 single silanols per nm²: first YCp₃ binds at O–H and loses Cp as CpH; then H₂O replaces the grafted group's Cp with OH, releasing CpH (twice); and in this step ZrL₄ binds at the grafted group's O–H and loses L as HL", "what_changes": "the ligand L", "here": "NMe₂"}, {"series": "on α-cristobalite SiO₂(101) with 4.9 single silanols per nm², at a grafted M–OH: Zr(NMe₂)₄ binds at O–H and loses NMe₂ as HNMe₂", "what_changes": "the hydroxide or amide that is grafted beneath", "here": "Y(OH)₂"}], "method": {"slab": "The slab was cut from the bulk crystal, with two sheets of tetrahedra. Its lowest layers are held at the bulk's places, and their cut bonds are capped with H. Its top was annealed with the learned potential PET-MAD-S 1.6, and r²SCAN+rVV10 then chose among several forms. The cell has r²SCAN+rVV10's own lattice constants. For this record DFT relaxed all but the 40 held atoms of the slab's 116 (YSi₃₂H₁₇O₆₆), in a periodic cell of 12.86 by 12.86 Å at 99° (1.63 nm²) that is 27.5 Å high. Any DFT that went into making the slab beforehand, as for its lattice constants, was done in our DFT code, another plane-wave PAW code.", "dft": "Plane-wave PAW DFT in VASP 6.6.1, with a cutoff of 500 eV, the Γ point alone, Gaussian smearing of 0.01 eV and a dipole correction. Each gas is one molecule in a box, at the same cutoff. The PAW datasets are VASP's C_GW_new, H_GW, N_GW_new, O_GW_new, Si, Y_sv and Zr_sv_GW, whose projectors are applied in real space on slabs. Structures were converged on r²SCAN+rVV10's own forces, to 0.03 eV/Å unless a doubt says otherwise, by our optimiser, in which a learned potential only chooses the next point. Each energy is then a single point from a fresh start, with its total moment held at a whole number. Where a closed shell on a slab had orbitals that polarise easily, or a narrow gap, a start with opposed moments was tried too, and a triplet if that won, if the gap was narrow or, in r²SCAN+rVV10, if one atom had filled and empty levels close together. A molecule with a small gap was tried at other total moments. Other methods began from r²SCAN+rVV10's moments, and on a slab kept an open shell's total. The lowest state is given, and that search can miss a lower one. The values in HSE06-D3(BJ), rev-vdW-DF2 and RPBE are such single points on r²SCAN+rVV10's structures, and not those methods' own minima or saddles. RPBE has no dispersion term, so can put a state that dispersion binds, as it does a large adsorbed molecule, far too high. Short launches in RPBE start each run, seed its spins, and print the charges of r²SCAN+rVV10's orbitals, which they then hold still. Their energies and forces, of which VASP can warn, aren't used.", "search": "Paths were searched with the potential PET-MAD (PET-MAD-S 1.6, learned from r²SCAN without spin), with D3(BJ) added. From 2 choices of reacting atoms it relaxed 326 poses with the bonds half made, tried to climb from 36 of them to saddles, and drove the bonds from 20 other starts, and found 31 paths, repeats included. A second learned potential made 180 further searches for saddles and relaxed 200 poses of the adsorbed gas. The path that is given began as the second potential's proposal. 6 of the lowest paths were then tried in DFT. The record gives one that runs downhill from the gas if there is one, and otherwise the lowest, preferring those without side reactions. Each saddle has a negative curvature in DFT, and was followed down on both sides. A lower path, or another reaction altogether, may exist. Any barrier between the gas and the path's start wasn't searched for in DFT.", "zero_point_terms": "They are harmonic, from the vibrations of 16 atoms at and around the reacting bonds, with all the others held. Each is for r²SCAN+rVV10's own states, and needn't suit a method whose value is between others. None is given for a value whose free molecule isn't wholly among those atoms. DFT's are from central differences of 0.03 Å, which soften the turning of an X–H, so that a free H₂'s or HF's reads up to about 200i cm⁻¹. "}, "known_errors": ["This sort of step missed our check against measurements. Against 4 measured apparent activation energies, of silanes with silica's OH and of water with Al–CH₃, with zero-point terms added, r²SCAN+rVV10 was off by 0.27 eV on average (31% of their mean size), and too low in 2. On the same structures the error was 0.26 eV (30%) in HSE06-D3(BJ), 0.28 eV (33%) in rev-vdW-DF2, 0.48 eV (56%) in RPBE. Of 5 differences over 0.3 eV between those cases, r²SCAN+rVV10 had the right sign in 3, and was off by 0.45 eV (55%) on average. One reference was measured in supercritical CO₂, and one is our slope through two measured rates. No barrier of a metal precursor, or on a nitride, was checked. As a rough test of energies, one molecule's ligand exchanges in r²SCAN+rVV10 released this share of a whole cycle's measured heat, which includes the film's condensation: 72% for Al₂O₃. These checks, and any counts of repeated searches, are from calculations in our DFT code, another code. On our DFT code's structures for 81 cases, VASP's barriers and energies differed from that code's by a mean 0.016 eV in r²SCAN+rVV10 (1.4% of their mean size), by 0.009 eV or less in HSE06-D3(BJ) and RPBE (under 1%), and by 0.031 eV in rev-vdW-DF2 (3%). In the 38 quickest of 64 cases that were repeated whole, r²SCAN+rVV10's values differed by a median 0.013 eV (1%). But three of those searches ended with another path or site, and had values up to fourfold, or 1.5 eV, apart.", "In 97 random steps of this kind, searched with one potential, a second search with twice the tries found a path more than 0.1 eV lower, or one with no barrier, in 16, where barriers averaged 0.9 eV. Three slower ones hadn't ended, and neither search can find a mechanism that wasn't among its routes.", "In our DFT code, a finer k-mesh moved barriers and reaction energies by under 0.01 eV on average (under 1%), and by 0.17 eV at most.", "Energies are electronic ones, extrapolated to no smearing, with no zero-point, thermal or entropy terms and no spin–orbit coupling. They hold for this slab and coverage, and the slab's size wasn't varied for this case."], "doubts": ["Some of these results are doubtful; see the notes after them."], "reacting_bonds": {"site_and_mechanism": "at an OH bonded to one Y, with that group's own hydrogen", "bonds_to_form": ["H116–N128", "Zr117–O114"], "bonds_to_break": ["O114–H116"], "bonds_free_to_break_or_stay": ["Zr117–N128"]}, "outcome": "One saddle was found on the path. The path's largest rise is from the path's end to the products apart.", "values": [{"quantity": "barrier", "definition": "The energy of the saddle less that of the path's start.", "eV": null}, {"quantity": "saddle's energy from the gas", "definition": "The energy of the saddle less that of the reactants apart. It's negative where the saddle lies below the gas's level.", "eV": null}, {"quantity": "reverse barrier", "definition": "The energy of the saddle less that of the path's end.", "eV": null}, {"quantity": "largest rise", "definition": "Each method's own largest rise from one state to a later one, between the reactants and the products, among the states that it calculated. In r²SCAN+rVV10 it's from the path's end to the products apart.", "eV": {"r²SCAN+rVV10": 0.98, "HSE06-D3(BJ)": 0.9, "rev-vdW-DF2": 0.87, "RPBE": 0.47}, "agreement": "The slab's 3 methods with dispersion span 0.11 eV, or 11% of r²SCAN+rVV10's value.", "zero_point_term_to_add_eV": {"r²SCAN+rVV10": -0.07}}, {"quantity": "adsorption energy", "definition": "The energy of the path's start less that of the reactants apart. It's negative where the gas binds, before it reacts. Only places near the reacting sites were searched.", "eV": {"r²SCAN+rVV10": -2.04, "HSE06-D3(BJ)": -1.89, "rev-vdW-DF2": -1.78, "RPBE": -0.32}, "agreement": "The slab's 3 methods with dispersion agree on the sign, and span 0.26 eV, or 13% of r²SCAN+rVV10's value. RPBE, without dispersion, has the same sign as r²SCAN+rVV10."}, {"quantity": "reaction energy", "definition": "The energy of the products apart less that of the reactants apart. It's negative where the step releases energy. The surface after was relaxed from this path's end, and may not be in its lowest form.", "eV": {"r²SCAN+rVV10": -1.47, "HSE06-D3(BJ)": -1.41, "rev-vdW-DF2": -1.32, "RPBE": -0.61}, "agreement": "The slab's 3 methods with dispersion agree on the sign, and span 0.15 eV, or 10% of r²SCAN+rVV10's value. RPBE, without dispersion, has the same sign as r²SCAN+rVV10."}, {"quantity": "reaction energy to the lowest product found", "definition": "The same equation's energy, to the lowest product of a separate search over sites and conformers, which a learned potential proposed and DFT relaxed. No path to that product was calculated. This case's series take this value. Its route or site, before it relaxed: at an OH on Y, with the proton of a neighbour, an OH bonded to one Si and one Y, with the protons on and beside the graft free to move. In it O104 is bonded to Si81, Zr117 and Y110; O111 is bonded to H112, H113 and Y110; H112 is bonded to O111; H113 is bonded to O111; O114 is bonded to H116, Zr117 and Y110; H116 is bonded to O114; Zr117 is bonded to N146, N128, N137, O114 and O104.", "eV": {"r²SCAN+rVV10": -2.65, "HSE06-D3(BJ)": -2.65, "rev-vdW-DF2": -2.42, "RPBE": -1.28}, "agreement": "The slab's 3 methods with dispersion agree on the sign, and span 0.23 eV, or 9% of r²SCAN+rVV10's value. RPBE, without dispersion, has the same sign as r²SCAN+rVV10."}, {"quantity": "reaction energy before anything leaves", "definition": "The energy of the path's end less that of the reactants apart.", "eV": {"r²SCAN+rVV10": -2.45, "HSE06-D3(BJ)": -2.31, "rev-vdW-DF2": -2.19, "RPBE": -0.81}, "agreement": "The slab's 3 methods with dispersion agree on the sign, and span 0.26 eV, or 11% of r²SCAN+rVV10's value. RPBE, without dispersion, has the same sign as r²SCAN+rVV10."}, {"quantity": "desorption energy of what leaves", "definition": "The energy of the products apart less that of the path's end. It includes the surface's relaxation afterwards, and no barrier to it was searched for.", "eV": {"r²SCAN+rVV10": 0.98, "HSE06-D3(BJ)": 0.9, "rev-vdW-DF2": 0.87, "RPBE": 0.2}, "agreement": "The slab's 3 methods with dispersion agree on the sign, and span 0.11 eV, or 11% of r²SCAN+rVV10's value. RPBE, without dispersion, has the same sign as r²SCAN+rVV10.", "zero_point_term_to_add_eV": {"r²SCAN+rVV10": -0.07}}], "notes": ["In the search for the lowest product the protons around the graft could move. So its bridging O usually keeps an H, with a neighbouring group having lost one instead, and the graft can gain a further bond to the surface. The equation shows neither.", "No rate is given, since the barrier or the vibrations that were calculated don't support one.", "HSE06-D3(BJ)'s exact exchange is on VASP's coarser grid (PRECFOCK = Fast). "], "states": {"about": "All of these are r²SCAN+rVV10's, unless a key names another method. An atom's number is its place in the cell, and a bonded neighbour is any atom within about 1.3 times the sum of the covalent radii, which at a saddle can be a mere contact. Energies count from the surface before the step, with any arriving gas far away. An imaginary wavenumber is from DFT's curvature along a direction that the optimiser's model gave, so its size is roughly a lower limit. Stiff vibrations are the harmonic ones above 1300 cm⁻¹, of the atoms around the reacting bonds alone. A slab's gap and edges are those of the whole thin slab at its k-points, surface states and underside included, so they aren't the material's own. Where a molecule has no bound empty level, its LUMO is a state of its box. The dipole is the whole cell's, and is positive where its positive end is on top. Bader's charges are from VASP's smooth valence density, in basins that critic2 found, and in tests lay up to 0.23 e from those of our DFT code (about 6% of Si's, and 10% of H's). ", "in_order": [{"state": "the surface before the step", "is": "a minimum", "lengths_Å": {"O114–H116": 0.95}, "stiff_vibrations_per_cm": [3930], "bonded_neighbours_Å": {"O114": "H116 0.95, Y110 2.03", "H116": "O114 0.95"}, "bader_charges_e": {"O114": -1.39, "H116": 0.64}, "gap_eV": {"r²SCAN+rVV10": 5.63, "HSE06-D3(BJ)": 6.6}, "band_edges_from_the_vacuum_eV": {"r²SCAN+rVV10": {"highest_filled": -6.86, "lowest_empty": -1.23}, "HSE06-D3(BJ)": {"highest_filled": -7.75, "lowest_empty": -1.15}}, "dipole_e_Å": 0.36}, {"state": "the arriving gas", "is": "a molecule of ZrC₈H₂₄N₄", "lengths_Å": {"Zr117–N128": 2.06}, "bonded_neighbours_Å": {"Zr117": "N137 2.06, N119 2.06, N146 2.06, N128 2.06", "N128": "C127 1.44, C129 1.45, Zr117 2.06"}, "bader_charges_e": {"Zr117": 2.34, "N128": -1.32}, "homo_lumo_gap_eV": {"r²SCAN+rVV10": 4.11, "HSE06-D3(BJ)": 4.74}}, {"state": "the path's start", "is": "a minimum", "energy_eV": -2.04, "lengths_Å": {"H116–N128": 2.84, "Zr117–O114": 2.19, "O114–H116": 0.96, "Zr117–N128": 2.08}, "bonded_neighbours_Å": {"O114": "H116 0.96, Zr117 2.19, Y110 2.26", "H116": "O114 0.96", "Zr117": "N119 2.08, N128 2.08, N137 2.18, N146 2.19, O114 2.19, C118 2.84", "N128": "C127 1.45, C129 1.45, Zr117 2.08"}, "bader_charges_e": {"O114": -1.37, "H116": 0.65, "Zr117": 2.43, "N128": -1.29, "sum over the atoms from the gas": 0.1}, "gap_eV": {"r²SCAN+rVV10": 3.52, "HSE06-D3(BJ)": 4.25}, "dipole_e_Å": 0.54, "other_bonds_since_the_reactants": "Y110–N146 formed"}, {"state": "the saddle", "is": "a saddle", "lengths_Å": {"H116–N128": 1.37, "Zr117–O114": 2.11, "O114–H116": 1.16, "Zr117–N128": 2.24}, "angles_deg": {"O114–H116–N128": 145, "Zr117–N128–H116": 70, "H116–O114–Zr117": 78, "N128–Zr117–O114": 67}, "imaginary_wavenumber_per_cm": 971, "bonded_neighbours_Å": {"O114": "H116 1.16, Zr117 2.11, Y110 2.15", "H116": "O114 1.16, Zr117 2.19", "Zr117": "N119 2.08, N137 2.11, N146 2.13, N128 2.24, O114 2.11, H116 2.19, C118 2.86", "N128": "C127 1.45, C129 1.45, Zr117 2.24"}, "bader_charges_e": {"O114": -1.34, "H116": 0.57, "Zr117": 2.41, "N128": -1.3}, "gap_eV": {"r²SCAN+rVV10": 3.89, "HSE06-D3(BJ)": 4.6}, "dipole_e_Å": 0.68, "other_bonds_since_the_reactants": "Y110–N146 formed"}, {"state": "the path's end", "is": "a minimum", "energy_eV": -2.45, "lengths_Å": {"H116–N128": 1.02, "Zr117–O114": 1.88, "O114–H116": 3.05, "Zr117–N128": 2.47}, "bonded_neighbours_Å": {"O114": "Zr117 1.88, Y110 2.18", "H116": "N128 1.02", "Zr117": "O114 1.88, N119 2.08, N137 2.14, N146 2.22, N128 2.47", "N128": "H116 1.02, C127 1.47, C129 1.47, Zr117 2.47"}, "bader_charges_e": {"O114": -1.24, "H116": 0.44, "Zr117": 2.4, "N128": -1.21}, "gap_eV": {"r²SCAN+rVV10": 3.8, "HSE06-D3(BJ)": 4.31}, "dipole_e_Å": 1.11, "other_bonds_since_the_reactants": "Y110–N146 formed"}, {"state": "the surface after the step", "is": "a minimum", "lengths_Å": {"Zr117–O114": 1.87}, "bonded_neighbours_Å": {"O114": "Zr117 1.87, Y110 2.18", "Zr117": "O114 1.87, N119 2.07, N137 2.10, N146 2.15"}, "bader_charges_e": {"O114": -1.23, "Zr117": 2.34}, "gap_eV": {"r²SCAN+rVV10": 3.99, "HSE06-D3(BJ)": 4.69}, "band_edges_from_the_vacuum_eV": {"r²SCAN+rVV10": {"highest_filled": -4.94, "lowest_empty": -0.96}, "HSE06-D3(BJ)": {"highest_filled": -5.57, "lowest_empty": -0.88}}, "dipole_e_Å": 0.63, "other_bonds_since_the_reactants": "Y110–N146 formed"}, {"state": "the leaving gas", "is": "a molecule of C₂H₇N", "lengths_Å": {"H116–N128": 1.01}, "bonded_neighbours_Å": {"H116": "N128 1.01", "N128": "H116 1.01, C129 1.45, C127 1.45"}, "bader_charges_e": {"H116": 0.39, "N128": -1.14}, "homo_lumo_gap_eV": {"r²SCAN+rVV10": 5.13, "HSE06-D3(BJ)": 5.61}}]}, "structures": {"about": "Positions in Å of the reacting groups and the atoms that hold them, with the vacuum along +z. The slab is periodic in its plane, so two bonded atoms may be printed a cell apart. The minima and saddles are r²SCAN+rVV10's.", "the path's start": "Y110 2.32 12.88 14.97; O114 3.14 11.83 16.79; H116 3.62 11.01 16.72; Zr117 3.85 13.42 18.13; C118 4.60 14.74 20.53; N119 4.69 15.04 19.11; C120 5.47 16.23 18.89; H121 5.60 14.60 20.98; H122 4.08 15.52 21.09; H123 4.05 13.80 20.70; H124 6.47 16.15 19.35; H125 4.99 17.13 19.32; H126 5.61 16.41 17.82; C127 5.22 10.66 18.72; N128 5.36 12.10 18.68; C129 6.73 12.48 18.94; H130 5.62 10.25 19.66; H131 4.17 10.35 18.67; H132 5.76 10.16 17.90; H133 6.84 13.57 18.92; H134 7.43 12.06 18.19; H135 7.07 12.12 19.93; C136 1.38 12.01 19.52; N137 1.86 13.29 19.00; C138 1.31 14.40 19.77; H139 1.74 11.19 18.89; H140 0.28 11.97 19.52; H141 1.72 11.84 20.56; H142 1.71 15.35 19.41; H143 0.21 14.43 19.68; H144 1.55 14.31 20.84; C145 3.10 15.84 16.36; N146 3.78 14.54 16.25; C147 5.00 14.68 15.46; H148 2.20 15.75 16.98; H149 3.75 16.60 16.82; H150 2.78 16.21 15.38; H151 5.57 13.75 15.45; H152 4.78 14.97 14.42; H153 5.66 15.47 15.85", "the saddle": "Y110 2.39 12.84 14.97; O114 3.20 12.00 16.77; H116 4.04 11.53 17.43; Zr117 3.68 13.60 18.07; C118 4.97 14.56 20.42; N119 4.96 14.92 19.02; C120 6.00 15.86 18.69; H121 5.93 14.12 20.74; H122 4.77 15.43 21.07; H123 4.19 13.82 20.65; H124 7.01 15.47 18.92; H125 5.89 16.80 19.26; H126 5.97 16.12 17.63; C127 4.75 11.02 19.67; N128 4.93 11.77 18.44; C129 6.32 11.87 18.04; H130 5.30 11.46 20.51; H131 3.69 10.97 19.94; H132 5.11 9.98 19.55; H133 6.40 12.41 17.09; H134 6.76 10.87 17.88; H135 6.93 12.39 18.78; C136 1.10 12.53 19.45; N137 1.80 13.74 19.01; C138 1.41 14.89 19.81; H139 1.37 11.68 18.82; H140 0.01 12.66 19.38; H141 1.33 12.28 20.50; H142 1.99 15.77 19.53; H143 0.34 15.13 19.68; H144 1.57 14.71 20.89; C145 3.00 16.06 16.41; N146 3.62 14.74 16.27; C147 4.74 14.81 15.33; H148 2.16 16.01 17.12; H149 3.71 16.81 16.79; H150 2.59 16.41 15.46; H151 5.31 13.88 15.34; H152 4.40 15.00 14.30; H153 5.43 15.63 15.56", "the path's end": "Y110 2.41 12.83 14.96; O114 3.19 11.83 16.73; H116 2.67 11.04 19.63; Zr117 3.75 13.14 17.96; C118 6.22 14.26 19.41; N119 5.78 13.31 18.41; C120 6.88 12.69 17.72; H121 6.85 13.78 20.19; H122 6.83 15.07 18.97; H123 5.37 14.72 19.92; H124 7.54 12.13 18.41; H125 7.52 13.43 17.20; H126 6.52 11.98 16.97; C127 4.01 11.77 20.98; N128 3.64 11.33 19.63; C129 4.47 10.20 19.18; H130 5.04 12.12 20.96; H131 3.36 12.60 21.28; H132 3.92 10.96 21.72; H133 4.15 9.90 18.18; H134 4.40 9.35 19.87; H135 5.51 10.53 19.14; C136 0.97 13.19 19.59; N137 2.08 13.93 19.03; C138 2.25 15.21 19.71; H139 0.79 12.27 19.02; H140 0.03 13.77 19.56; H141 1.13 12.92 20.65; H142 3.11 15.75 19.31; H143 1.37 15.86 19.58; H144 2.40 15.09 20.80; C145 3.06 15.94 16.40; N146 3.66 14.62 16.30; C147 4.92 14.74 15.55; H148 2.12 15.91 16.96; H149 3.73 16.65 16.91; H150 2.84 16.37 15.41; H151 5.43 13.78 15.48; H152 4.75 15.11 14.52; H153 5.61 15.45 16.02"}, "notes_on_the_results": {"doubts": ["On the prepared surface one OH had gained or lost an atom, which the equations don't show.", "Another proposed path, which might be lower, came to nothing in DFT. It reacted in another way first.", "One of the potential's lowest adsorbed complexes reacted as DFT relaxed it, by this step or another, so there may be a way with no barrier, or a deeper well before the saddle.", "This path's product lies 1.2 eV above the lowest that was found in r²SCAN+rVV10, so the rise to it is this path's alone, and the step's may be far lower."]}, "run_times": ["search for the lowest product with the learned potential PET-MAD and D3(BJ), 4 runs (127 to 153 atoms): 456 to 1,274 s each on 16 vCPUs (AMD EPYC).", "first guesses at the step's saddles with the learned potential PET-MAD and D3(BJ), 4 runs (127 to 153 atoms): 355 to 660 s each on 16 vCPUs (AMD EPYC, Intel Xeon).", "relaxations with a learned potential, and not DFT, 5 runs (116 to 153 atoms): 39 to 91 s each on one shared H100.", "checks of the proposed structures with the learned potential PET-MAD and D3(BJ), 5 runs (127 to 153 atoms): 74 to 591 s each on 8 vCPUs (AMD EPYC, Intel Xeon).", "r²SCAN+rVV10 relaxation in VASP, with the learned potential PET-MAD choosing the steps (112 atoms): 765 s on 16 vCPUs (AMD EPYC).", "r²SCAN+rVV10 single point in VASP, after a rough start in RPBE, 27 runs (112 to 153 atoms): 283 to 1,316 s each on 32 vCPUs (AMD EPYC, Intel Xeon).", "r²SCAN+rVV10 relaxation of a molecule in VASP, with the learned potential PET-MAD choosing the steps, 9 runs (3 to 37 atoms): 92 to 2,832 s each on 8 vCPUs (AMD EPYC, Intel Xeon).", "r²SCAN+rVV10 single point of a molecule in VASP, after a rough start in RPBE, 5 runs (3 to 37 atoms): 86 to 793 s each on 8 vCPUs (AMD EPYC, Intel Xeon).", "r²SCAN+rVV10 relaxation in VASP, with the learned potential PET-MAD choosing the steps, 23 runs (116 to 153 atoms): 263 to 3,807 s each on 32 vCPUs (AMD EPYC, Intel Xeon).", "search for the step's paths with the learned potential PET-MAD and D3(BJ) (153 atoms): 10,910 s on 16 vCPUs (AMD EPYC).", "searches for saddles and their ends with a learned potential, and not DFT, 3 runs (153 atoms): 55 to 307 s each on one shared H100.", "turning groups about their bonds, with no energies: 3 s on 4 vCPUs (AMD EPYC).", "r²SCAN+rVV10 search for saddles and their ends in VASP, with the learned potential PET-MAD choosing the steps (153 atoms): 29,595 s on 32 vCPUs (Intel Xeon).", "relaxations with the learned potential PET-MAD and D3(BJ), 2 runs (143 atoms): 84 to 194 s each on 16 vCPUs (Intel Xeon).", "rev-vdW-DF2 single point in VASP, after a rough start in RPBE, 6 runs (116 to 153 atoms): 289 to 1,238 s each on 16 vCPUs (AMD EPYC, Intel Xeon).", "RPBE single point in VASP, after a rough start in RPBE, 6 runs (116 to 153 atoms): 406 to 957 s each on 16 vCPUs (AMD EPYC, Intel Xeon).", "HSE06-D3(BJ) single point in VASP, after a rough start in RPBE, 6 runs (116 to 153 atoms): 611 to 4,120 s each on 32 vCPUs (AMD EPYC, Intel Xeon).", "rev-vdW-DF2 single point of a molecule in VASP, after a rough start in RPBE, 2 runs (10 to 37 atoms): 49 to 6,648 s each on 8 vCPUs (AMD EPYC).", "RPBE single point of a molecule in VASP, after a rough start in RPBE, 2 runs (10 to 37 atoms): 40 to 1,437 s each on 8 vCPUs (AMD EPYC).", "HSE06-D3(BJ) single point of a molecule in VASP, after a rough start in RPBE, 2 runs (10 to 37 atoms): 54 to 253 s each on 8 vCPUs (AMD EPYC, Intel Xeon).", "r²SCAN+rVV10 force constants by finite differences in VASP, 5 runs (116 to 153 atoms): 1,204 to 16,893 s each on 32 vCPUs (AMD EPYC, Intel Xeon).", "r²SCAN+rVV10 force constants by finite differences in VASP, 2 runs (10 to 37 atoms): 2,364 to 15,279 s each on 8 vCPUs (AMD EPYC)."]}